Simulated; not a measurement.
{"formula": "Ba2HfO4", "space_group": "Pbam", "property": "effective masses", "method": {"name": "r²SCAN without spin–orbit coupling or phonons, as the bare bands' conductivity masses, averaged over each edge's carriers at 300 K", "program": "The DFT code and BoltzTraP2 26.3.1", "known_error": "In our tests against HSE06 with spin–orbit coupling, r²SCAN's mean masses were 8% off for the electrons of 12 semiconductors and 13% off for the holes of nine, which were mostly too light."}, "notes": ["A carrier's mass is the harmonic mean over directions.", "The distance to the next band is the least at one k-point, among the states within 0.1 eV of the edge.", "Coordinates of k are in the reciprocal axes of the conventional cell.", "The remaining notes are on the crystal's structure and ground state.", "The gap in r²SCAN is typically 20 to 30% too narrow, by our tests."], "caution": "The crystal's structure or ground state is in some doubt; see the notes after the results.", "values": {"electron_mass_mₑ": 0.59, "electron_masses_by_direction_mₑ": {"along c": 0.33, "along a": 0.92, "along b": 1.0}, "electron_density_of_states_mass_mₑ": 0.66, "effective_density_of_conduction_states_at_300_K_per_cm3": 1.4e+19, "conduction_bottom_at": "Γ", "distance_to_the_next_conduction_band_eV": 0.46, "hole_mass_mₑ": 2.2, "hole_masses_by_direction_mₑ": {"along a": 2.2, "along b": 2.2, "along c": 2.3}, "hole_density_of_states_mass_mₑ": 3.7, "effective_density_of_valence_states_at_300_K_per_cm3": 1.8e+20, "valence_top_at": "near k = (0.24, 0, 0.49)", "distance_to_the_next_valence_band_eV": 0.0}, "structure": {"cell": {"a": 6.434, "b": 10.695, "c": 3.423}, "sites": [["Ba", "4g", 0.0623, 0.3229, 0], ["Hf", "2b", 0, 0, 0.5], ["O", "4g", 0.1966, 0.0477, 0], ["O", "4h", 0.1274, 0.8236, 0.5]], "relaxed_in": "r²SCAN", "starting_structure": "a guess, made by putting other elements into a known structure and scaling its cell"}, "ground_state": {"method": "r²SCAN", "program": "dft", "energy_above_hull_meV_per_atom": 143, "magnetic_order": "none"}, "notes_on_the_results": {"notes": ["The remaining notes are on the crystal's structure and ground state.", "The crystal lies 143 meV per atom above another structure of this formula, one from the Materials Project in space group I4/mmm."]}, "run_times": {"this_property": ["r²SCAN single point with band energies, 2 runs (14 atoms, 48 k-points): 14 s (bands at 48 k-points) and 15 s (bands at 1 k-point) on 4 vCPUs.", "r²SCAN single point with band energies, 5 runs (14 atoms, 48 k-points): from 7 s (bands at 245 k-points) to 20 s (bands at 320 k-points) on 16 vCPUs (AMD EPYC), summing to 71 s.", "BoltzTraP2, band interpolation and Boltzmann transport (14 atoms, 8 bands, 747 irreducible k-points): 25 s on 4 vCPUs (AMD EPYC).", "Together these used 23 vCPU-minutes."]}}